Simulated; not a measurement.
{"formula": "Ce2PaO6", "space_group": "Immm", "property": "Bader charges", "method": {"name": "r²SCAN, with Bader's analysis of the density", "program": "our DFT code", "known_error": "In our tests on over 100 crystals, our DFT code's and VASP's mean charges of an element differed by 0.01 e in the median, and by about 0.3 e at most, in perchlorates, where our DFT code's match a calculation with all the electrons."}, "notes": ["A Bader charge is not an oxidation state: in a salt it's usually smaller, and in an alloy it also counts how the atoms share the space.", "Our own script averages the atoms' charges, and gives any maximum of the density on a bond between two like atoms of a non-metal or metalloid to those atoms.", "Electrons between the atoms, as in an electride, count as an atom's unless the density has a maximum there.", "The values leave out spin–orbit coupling.", "The remaining notes are on the crystal's structure and ground state.", "Few compounds of Pa have been made, so a missing competing phase is likelier than usual.", "r²SCAN leaves the 4f electron of trivalent Ce at the Fermi level, which can make an insulator a metal. A partly filled 4f shell has several states in r²SCAN, and a calculation can end in one that is up to 0.1 eV per atom above the lowest.", "Without a U, r²SCAN can turn an insulating oxide or halide with moments into a metal.", "r²SCAN can give a metal moments that are too large, or that the real one lacks, and can choose the wrong order."], "caution": "The crystal's structure or ground state is in some doubt; see the notes after the results.", "values": {"mean_charges_e": {"Ce": 2.31, "Pa": 2.97, "O": -1.27}, "mean_basin_volumes_Å3": {"Ce": 15.7, "Pa": 15.1, "O": 12.7}}, "structure": {"cell": {"a": 3.888, "b": 5.48, "c": 11.498}, "sites": [["Ce", "4i", 0, 0, 0.3331], ["Pa", "2a", 0, 0, 0], ["O", "4h", 0, 0.2641, 0.5], ["O", "8l", 0, 0.243, 0.1598]], "relaxed_in": "r²SCAN", "starting_structure": "a calculated one from the Alexandria database"}, "ground_state": {"method": "r²SCAN", "program": "our DFT code", "energy_above_hull_meV_per_atom": 0, "magnetic_order": "ferromagnetic", "kind_of_order_is_decided_in_this_method": false}, "notes_on_the_results": {"notes": ["The remaining notes are on the crystal's structure and ground state.", "The magnetic order is undecided, since the lowest states are too close to rank with confidence.", "Spin–orbit coupling takes the ground state's density of states at the Fermi level from 0.52 to 0.77 per eV per atom. So large a change may come from a sharp peak, and is then unreliable."]}, "run_times": {"this_property": ["Our DFT code, r²SCAN single point with Bader charges (9 atoms, 960 k-points, spin-polarised): 74 s on 16 vCPUs (Intel Xeon)."]}}